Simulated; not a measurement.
{"film": "amorphous In–Ga oxide (In:Ga = 3:1)", "defect": "a doubly ionised oxygen vacancy", "series": "Oxygen vacancies in whole cells of amorphous In–Ga–Zn oxides, from film to film", "method": "Plane-wave PAW DFT in our DFT code, at the one k-point (¼, ¼, ¼) and at the film's own fixed lattice. r²SCAN found the structures, with the middle of a smooth cutoff at 330 eV in the searches and then at 540 eV. HSE06, DD-PBE0 and HISS are single points at those structures, at 510 eV. DD-PBE0 has 1/ε∞ = 0.255 of exact exchange, by the film's calculated ε∞, and HISS is a double range-separated hybrid. An even number of electrons was relaxed without spin, and then tested for a lower magnetic state in r²SCAN, but not in the hybrids. \"HSE06, relaxed\" has each structure converged again in HSE06. The search alone was at the k-point (½, ½, ½). A site is named by the metals about its O in the perfect film. A vacancy's site is the O's place that is left over when all O are matched to those by the least movement. The vacancy was relaxed at every O, and again with each near O halfway into it. Further starts came from a learned potential, which relaxed nine hard shakes at every O, and annealed the 16 lowest sites for 16 ps at up to 900 K. The neutral vacancy was relaxed at every O and about the lowest ionised forms, with metals drawn together, but had no anneal of its own, which may raise the level. A neutral form counts only if it keeps its electrons, though one that gives them to the conduction band may lie lower. A minimum or a hop wasn't kept if its atoms that move over 0.5 Å (16 or more, for a neutral form) form a chain across the cell, and so join their own images. A glass can relax for good when it's disturbed. So at low or limiting minima the defect was undone and the film relaxed, and any gain of over 0.05 eV was added back there, and at each minimum that is nearer to that film than to the first. That test can miss a gain, so a low site may still owe some of its depth to one. It can also find a gain that a form hadn't taken, which puts that form too high. A vacancy's O was put back in its own place and in other holes, 24 of them for the lowest sites. A minimum's chain across the cell was counted from the first film. But once the search had ended, up to two refused minima of charge +2 were tested further, if they lay over 0.05 eV under the lowest and had no chain as counted from a film that had relaxed for good. Each was kept if it stayed that low after more tests for a gain, and also after allowing for its change against plain vacancies in a cell four times as large. A gain that those tests found was also added back at any kept minimum that is nearer to its film than to every earlier one. The table's energies are r²SCAN single points at 540 eV on the search's structures. An O's lowest minimum may also be one that the search for hops came upon, and the low sites were searched hardest. The cell's lowest were relaxed again at 540 eV. A linear fit of ours, of the hybrids' energies to interatomic distances, then picked any further minima of charge +2 that a hybrid might put under the lowest, and up to three of those were converged too. One was passed over if it lay in another relaxed film, or if its own or a neighbour's undoing showed a gain in r²SCAN, or by that fit one of over half its depth in a hybrid. No value is the fit's. A formation energy has the Fermi level at the same method's conduction edge, with the atoms at rest, counts O from ½O₂ and H from ½H₂, and has Kumagai and Oba's correction for a charge's images, as the mean over the cell's converged structures at that charge. The level is the Fermi level at which the lowest forms that were found at the two charges tie, wherever they lie in the cell. It's counted from that edge, so one in the gap is negative. Lengths, charges and harmonic wavenumbers are r²SCAN's. In, Ga and Zn count as bonded to O within 2.65, 2.35 and 2.5 Å, and to H within 2.45, 2.2 and 2.25. A bond to O is broken or made if it passes that by 0.15 Å on both sides.", "film's_making": "The film is modelled by 8 cubic, periodic and stoichiometric cells of 180 atoms, with no surface and no hydrogen of their own. A learned potential cooled each from a melt, at 10 K/ps from 1,900 to 700 K, at no pressure. r²SCAN relaxed the cells to zero pressure, though a cube keeps a shear stress of about 1 GPa, and aged them: it put a vacancy (neutral, and +2) or a proton at each O, or a hydride beside each metal atom, relaxed, undid that and relaxed again, and kept any form that was over 0.04 eV lower with no O–O or metal–metal bond. A wider search can still find lower ones. A sputtered or ALD film isn't made so, and its structure may differ.", "known_errors": "In six cells of different compositions, r²SCAN's search for the ionised vacancy went on with more starts at every O, about 65% more hops and a longer anneal at 1,000 K, which lowered the lowest site in two, by 0.05 and 0.15 eV (2 and 10% of the long-range barrier). None of those cells was of lowered density. A minimum that is nearer to several relaxed films than to the first takes the greatest of their gains, which may be too much. At the search's own sites every method takes r²SCAN's gain, which the lowest has in about a third of the cells. Some of a site's depth in a hybrid may be a gain of the film's that r²SCAN lacks. The remaining tests were of defects at single sites in such films. Forms in five compositions were relaxed again in cells eight times as large, in r²SCAN at the lower cutoff and with no new search. Some bare vacancies then gave their electrons to the band, and fell by 0.4 to 1.5 eV (30% of r²SCAN's gap or more), so the small cell can hold forms that a film wouldn't. They were all three neutral ones whose filled level lay within 0.3 eV of the conduction edge, three of 13 from there to 0.7, and seven of nine at +1 within 0.6, but none of 13 deeper forms. With electrons kept at the defect, 39 levels moved by 0.05 eV (root mean square; 4% of that gap), and 81 formation energies by 0.06, but 20 others, in which more than five atoms move over 0.5 Å, by 0.18 (15%). At the same structures, 16 r²SCAN levels differed in VASP by 0.04 eV, and 40 formation energies by 0.07 (root mean squares; 3 and 5% of the gap). From each method's conduction edge, 29 levels lay on average 0.57 eV higher in r²SCAN than in the RPA with G₀W₀'s edge, and 0.40 higher in HSE06 (19 and 14% of G₀W₀'s gap). DD-PBE0's and HISS's differed from the RPA's by 2 and 5% of it (root mean squares), though their gaps are 17% wider.", "lab_check": "We found no measured thermodynamic level or formation energy of this defect in an amorphous film, so those and their trends with composition are unchecked. In crystalline ZnO, each method makes the vacancy deep, with no stable +1 charge, as is observed. Its filled level's depth there was 32% (1.0 eV) less than its absorption peak's energy in HSE06, which misses our bar of 0.8 eV, and 9 to 11% less in DD-PBE0 and HISS. With no bar set, 53 neutral vacancies' filled levels in amorphous InGaZnO₄ were compared with the mean optical depths of states in two sorts of transistor, which were put down to vacancies only by comparison with DFT. On average HSE06's were 17 and 31% too shallow, DD-PBE0's 36 and 13% too deep, and HISS's within 15%. HSE06's gap of amorphous InGaZnO₄ is 21% under measured ones, and DD-PBE0's and HISS's are 8 to 9% over.", "cell": {"name": "cell 1", "atoms": "In54 Ga18 O108", "side_Å": 13.27, "film's_density_g/cm³": 6.51, "defects_per_cm³": "4e+20"}, "table_in_r²SCAN": {"columns": "the O that was taken out and its metals; after a plain relaxation, the O whose place is vacant, the furthest move of an atom in Å and the energy; and the energy of the lowest minimum that was found with the first O's place vacant. Energies are in eV, over the table's lowest.", "rows": ["72 In4 85 1.9 1.05 none", "73 In4 73 0.8 2.10 1.82", "74 In2Ga 74 1.0 0.92 0.52", "75 In2Ga 75 1.0 0.65 0.60", "76 In2Ga 99 1.7 1.33 1.36", "77 In2Ga2 77 0.9 1.56 1.31", "78 In3Ga 78 0.9 1.72 1.61", "79 In2Ga2 79 0.8 1.33 0.97", "80 In3 80 0.9 1.64 1.64", "81 In2Ga 81 1.1 1.18 0.80", "82 In4 82 1.2 0.45 0.26", "83 In4 83 0.4 0.72 0.42", "84 In3Ga 85 2.1 1.19 1.46", "85 In3 85 1.0 1.05 1.04", "86 In2Ga 86 1.2 1.17 0.95", "87 In3Ga 87 1.3 2.15 2.15", "88 In3Ga 88 0.6 1.20 1.09", "89 In4 89 0.5 1.04 1.04", "90 In3Ga 172 1.7 1.76 1.85", "91 In3Ga 91 0.6 1.20 1.16", "92 In3Ga 92 0.5 1.71 1.68", "93 In4 93 0.4 0.71 0.71", "94 In4 151 2.5 0.09 0.35", "95 In3Ga 95 1.5 0.09 0.00", "96 In4 152 2.5 0.79 1.36", "97 In2Ga 97 0.9 0.89 0.71", "98 In2Ga 98 0.9 2.45 2.45", "99 In4 99 0.5 1.48 1.33", "100 In2Ga 95 1.7 0.94 0.99", "101 In4 101 0.3 2.20 2.03", "102 In2Ga2 102 1.5 0.99 0.99", "103 In3Ga 103 0.8 2.23 2.23", "104 In2Ga 95 1.6 0.35 1.16", "105 In4 105 0.8 2.25 1.89", "106 In4 82 1.5 0.43 none", "107 In3Ga 107 0.9 1.84 1.83", "108 In3 108 1.2 1.94 1.85", "109 In2Ga 109 0.6 2.49 2.49", "110 In4 110 0.9 1.44 1.29", "111 In3Ga 111 0.9 1.13 1.03", "112 In2Ga 112 1.2 0.15 0.15", "113 In4 113 1.1 0.68 0.59", "114 In4 114 0.6 1.11 0.54", "115 InGa2 115 0.5 0.64 0.25", "116 In4 116 0.9 2.61 2.61", "117 In2Ga2 117 0.9 1.23 1.23", "118 In3 118 1.4 1.63 1.63", "119 In2Ga 119 0.5 1.79 1.79", "120 In4 120 0.5 1.19 1.07", "121 In2Ga 121 0.5 1.35 1.35", "122 In4 122 1.2 0.92 0.92", "123 In4 123 0.9 0.84 0.83", "124 In3Ga 124 0.7 1.20 0.75", "125 In2Ga 125 1.1 1.79 1.79", "126 Ga3 126 0.7 1.65 1.52", "127 Ga3 115 2.4 0.56 1.62", "128 In4 128 1.4 2.65 2.65", "130 In2Ga 85 2.5 1.19 1.69", "131 In2Ga 131 0.9 1.26 0.97", "132 In2Ga 132 0.8 1.33 1.33", "133 In2Ga2 133 0.8 2.80 2.74", "134 In4 134 0.5 1.40 1.40", "135 In4 135 1.1 1.78 1.61", "136 In4 136 1.4 0.90 0.80", "137 In4 137 0.4 2.05 1.98", "138 In4 138 0.6 2.14 2.14", "139 Ga4 139 0.5 1.80 1.80", "140 In2Ga 161 2.0 0.66 1.60", "141 In3 93 2.9 0.71 1.22", "142 InGa2 142 0.8 0.18 0.18", "143 InGa2 143 0.6 1.43 1.41", "144 In2Ga 144 0.7 1.01 1.01", "145 In2Ga 145 1.4 2.10 2.10", "146 In2Ga 146 0.8 2.96 2.89", "147 In3Ga 147 0.9 1.76 1.76", "148 InGa2 142 1.6 0.97 none", "149 In3Ga 149 0.4 0.94 0.49", "150 In4 150 0.5 1.59 1.53", "151 In3 151 1.1 0.09 0.02", "152 In4 152 0.9 1.29 0.72", "153 In3Ga 153 1.2 1.83 1.83", "154 In3 154 1.2 1.48 0.80", "155 In2Ga2 155 1.4 2.51 2.49", "156 In4 156 0.7 1.45 1.45", "157 In4 157 0.9 1.41 1.41", "158 In4 158 0.6 1.59 1.28", "159 InGa2 159 0.6 2.53 2.17", "160 In4 160 0.8 1.61 1.61", "161 In3 161 1.2 0.89 0.47", "162 In3 162 1.1 1.48 1.48", "163 In2Ga 163 0.5 1.60 1.60", "164 InGa2 131 1.8 1.57 1.61", "165 In3 165 0.9 1.55 1.55", "166 In3 166 0.8 2.60 2.02", "167 In3Ga 167 1.4 1.33 1.08", "168 In2Ga2 168 0.5 1.65 1.34", "169 In4 169 0.3 2.39 2.10", "170 In2Ga 170 1.0 1.78 1.78", "171 In3 114 2.2 0.91 1.67", "172 In3 172 0.6 1.14 1.04", "173 In2Ga 173 0.8 1.45 1.45", "174 In3Ga 174 1.2 1.20 1.06", "175 In2Ga 175 1.4 0.86 0.81", "176 In3 122 1.9 0.92 0.99", "177 In3Ga 177 1.0 0.91 0.67", "178 In2Ga 178 1.1 2.12 1.87", "179 In4 179 0.6 1.92 1.64"], "after_a_plain_relaxation": {"mean_eV": 1.4, "standard_deviation_eV": 0.64, "mean_by_metals_eV": {"In3": "1.29 at 14 sites", "In2Ga": "1.38 at 26 sites", "InGa2": "1.39 at 7 sites", "In4": "1.40 at 33 sites", "In3Ga": "1.41 at 18 sites", "In2Ga2": "1.72 at 7 sites"}}}, "cell's_gap_eV": {"r²SCAN": 1.26, "HSE06": 2.26, "DD-PBE0": 3.0, "HISS": 3.22, "HSE06, relaxed": 2.33}, "lowest_at_charge_+2": [{"site": "O 95 (In3Ga)", "its_metals_in_the_perfect_film_(and_how_many_O_each_has)": "Ga at 2.02 Å (5 O), In at 2.12 Å (5 O), In at 2.12 Å (6 O), In at 2.36 Å (6 O)", "film's_change": {"furthest_move": "O by 1.53 Å", "move_over_0.5_Å": "9 O and 7 In", "bonds_broken": "10 In–O", "bonds_made": "10 In–O"}, "atoms_within_3.5_Å_xyz": "O -1.37 -0.87 -0.38; In 1.18 1.33 0.46; O 1.79 -0.56 0.08; In 0.51 -1.52 -1.21; Ga -1.44 -1.12 1.41; O -0.55 2.34 0.65; O 0.69 1.65 -1.78; O 0.02 -1.97 2.13; O 0.79 0.92 2.66; In -1.29 2.36 -1.34; O -2.08 0.34 2.30; O -1.86 0.86 -2.79; O 0.66 -1.17 -3.21", "formation_energy_eV": {"r²SCAN": 1.33, "HSE06": 1.46, "DD-PBE0": 2.12, "HISS": 2.56, "HSE06, relaxed": 1.55}}, {"site": "O 151 (In3)", "film's_change": {"furthest_move": "O by 1.39 Å", "move_over_0.5_Å": "10 O, 2 In and 1 Ga", "bonds_broken": "5 In–O and 2 Ga–O", "bonds_made": "7 In–O and 1 Ga–O"}, "atoms_within_3.5_Å_xyz": "O -2.08 0.11 -0.53; In -1.45 -1.52 0.79; O 1.44 -0.99 1.59; O -1.26 0.30 2.09; In 0.74 0.88 2.34; O 1.44 2.16 -0.72; In -1.96 1.82 0.69; O -0.39 -2.98 -0.42; O 2.87 -0.46 -0.90; O -1.08 2.73 -1.05; In 0.36 1.92 -2.47; Ga 2.72 -1.75 0.40; O -0.38 2.94 1.69; In 1.83 -1.42 -2.51", "formation_energy_eV": {"r²SCAN": 1.35, "HSE06": 1.43, "DD-PBE0": 2.08, "HISS": 2.44}, "notes": ["Converging it again in HSE06 moved an atom by 0.6 Å, to another structure, so that has no value."]}, {"site": "O 151 (In3)", "film's_change": {"furthest_move": "In by 1.11 Å", "move_over_0.5_Å": "1 In", "bonds_made": "2 In–O"}, "atoms_within_3.5_Å_xyz": "In -1.50 -1.55 0.85; O -2.33 0.04 -0.51; O -1.36 0.29 2.07; O 1.58 -0.97 1.71; In 0.64 0.82 2.33; In -2.11 1.78 0.68; O 2.69 -0.41 -0.94; O -1.02 2.58 -1.01; O -0.48 -2.98 -0.40; In 0.31 1.88 -2.57; O 2.09 1.95 1.47; Ga 2.72 -1.72 0.38; O 1.69 2.51 -1.18; O -0.55 2.92 1.71; In 1.80 -1.44 -2.61", "formation_energy_eV": {"r²SCAN": 1.42, "HSE06": 1.4, "DD-PBE0": 2.06, "HSE06, relaxed": 1.49}}, {"site": "O 151 (In3)", "film's_change": {"furthest_move": "In by 1.16 Å", "move_over_0.5_Å": "1 In, 3 O and 1 Ga", "bonds_broken": "2 Ga–O", "bonds_made": "5 In–O and 1 Ga–O"}, "atoms_within_3.5_Å_xyz": "O -1.22 0.25 1.89; In -1.48 -1.56 0.81; O -2.44 -0.02 -0.55; O 1.66 -1.03 1.71; In 0.80 0.74 2.44; In -2.14 1.72 0.66; O -0.98 2.48 -1.03; O 2.69 -0.37 -0.96; O 1.89 2.05 1.22; O -0.47 -3.00 -0.41; In 0.35 1.88 -2.62; Ga 2.76 -1.72 0.34; O 1.76 2.67 -1.33", "formation_energy_eV": {"r²SCAN": 1.49, "HSE06": 1.44, "DD-PBE0": 2.09, "HISS": 2.22, "HSE06, relaxed": 1.52}}], "lowest_at_charge_0,_from_228_starts": [{"site": "O 142 (InGa2)", "trapped_electrons": {"of_the_highest_filled_level": "In with 3 O has 18% (and gains 0.62 e), In with 3 O has 16% (and gains 0.55 e)", "closest_of_those_metals": "In–In at 2.70 Å, against 3.86 in the perfect film"}, "film's_change": {"furthest_move": "O by 1.38 Å", "move_over_0.5_Å": "4 O, 2 In and 1 Ga", "bonds_broken": "4 In–O", "bonds_made": "1 In–O and 1 Ga–O"}, "formation_energy_eV": {"r²SCAN": 2.66}, "notes": ["Here or in a minimum beside it the film itself has relaxed for good, for which 0.15 eV, from the search, was added to every method's energy."]}, {"site": "O 95 (In3Ga)", "trapped_electrons": {"of_the_highest_filled_level": "In with 4 O has 22% (and gains 0.64 e), In with 4 O has 12% (and gains 0.38 e)", "closest_of_those_metals": "In–In at 2.94 Å, against 3.25 in the perfect film"}, "film's_change": {"furthest_move": "O by 0.63 Å", "move_over_0.5_Å": "2 O", "bonds_broken": "4 In–O", "bonds_made": "2 In–O"}, "formation_energy_eV": {"r²SCAN": 2.87, "HSE06": 2.57, "DD-PBE0": 2.59, "HISS": 2.95, "HSE06, relaxed": 2.55}}], "level_(+2/0)_from_the_conduction_edge_eV": {"r²SCAN": 0.67, "HSE06": 0.42, "DD-PBE0": 0.1, "HISS": 0.1, "HSE06, relaxed": 0.39}, "methods_agree_on_its_sign": true, "notes": ["The defect was undone at 53 minima of charge +2, and gains of up to 0.73 eV were added back at 36 of all 528."], "run_times": ["rough r²SCAN relaxations of a search, in our DFT code, 91 runs (179 atoms): 208 to 1,120 s each on 8 vCPUs (AMD EPYC, Intel Xeon).", "relaxations with a learned potential, and not DFT, 2 runs (179 atoms): 102 s each on one shared H100.", "rough r²SCAN relaxations of a search, in our DFT code, 38 runs (179 to 180 atoms): 10 to 66 s each on one H200.", "anneals by molecular dynamics, and relaxations with a learned potential, and not DFT, 2 runs (179 atoms): 352 to 353 s each on one shared H100.", "r²SCAN single points at the search's sites, with the search for lower states, in our DFT code, 8 runs (179 atoms): 25 to 106 s each on one H200.", "r²SCAN relaxation and single point, in our DFT code, 10 runs (179 to 180 atoms): 13 to 23 s each on one H200.", "single points in HSE06, DD-PBE0, HISS, with the search for lower states, in our DFT code, 21 runs (179 to 180 atoms): 37 to 63 s each on one H200.", "HSE06 relaxation and single point, in our DFT code, 10 runs (179 to 180 atoms): 24 to 31 s each on one H200.", "single points in r²SCAN, HSE06, DD-PBE0, HISS, with the search for lower states, in our DFT code (180 atoms): 139 s on one H200.", "single points in HSE06, with the search for lower states, in our DFT code (180 atoms): 42 s on one H200.", "the whole cell's rough r²SCAN force constants, by finite differences, in our DFT code, 18 runs (179 atoms): 134 to 172 s each on one H200.", "r²SCAN saddle search and single point, in our DFT code, 11 runs (179 atoms): 14 to 20 s each on one H200.", "HSE06 saddle search and single point, in our DFT code, 11 runs (179 atoms): 29 to 58 s each on one H200.", "the molecule O₂ in each method, in our DFT code (2 atoms): 43 s on one H200."]}